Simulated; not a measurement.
{"formula": "Cu2AuZn", "space_group": "Pmm2", "property": "orbital make-up of the electronic states", "method": {"name": "r²SCAN, with Löwdin's projections of the states", "program": "our DFT code", "known_error": "In our tests on 61 crystals, our DFT code and VASP agreed within 0.05 eV on a centre and 1 point on a share nine times in ten, but another choice of orbitals often changes a share by 10 to 60% of itself, and typically moves a centre by 0.1 eV, or by 0.3 for an early metal's d and 0.7 for a metal's p."}, "notes": ["Our DFT code projects the states on free atoms' orbitals, made orthogonal by Löwdin's method, and our own script averages over energy, so counts and shares are approximate.", "A shell's centre is the mean energy of the middle 80% of its filled states, over all its element's atoms, and its marks are the means around their 10% and 90% points. Its count includes its share of the bonds, so a formally empty shell has one too.", "In our tests against measurement (in arXiv:1505.05245 and arXiv:2007.11150), r²SCAN put the d states of Zn and Cd 1.6 to 3.2 eV too high.", "Energies are from the Fermi level, and states are counted down to −12 eV, or −17 for Zn 3d. A shell may have gaps between its marks, so its centre is a mean and needn't be a level. Weight in a distant band can pull a mark far out, and the centre too.", "Densities of states are of both spins, and are converged to about 5%, except beside narrow peaks and in dips. Those at the Fermi level are averaged over about 0.1 eV, so beside a steep edge they take in its tail.", "These states are calculated without spin–orbit coupling, which would split Au 5d."], "caution": "Some of these results are doubtful; see the notes after them.", "structure": {"cell": {"a": 2.792, "b": 3.492, "c": 5.56}, "sites": [["Cu", "1a", 0, 0, 0], ["Cu", "1d", 0.5, 0.5, 0.2185], ["Au", "1a", 0, 0, 0.491], ["Zn", "1d", 0.5, 0.5, 0.7675]], "relaxed_in": "r²SCAN", "starting_structure": "a calculated one from the Alexandria database"}, "values": {"filled_shells": {"Cu 3d": {"electrons_per_atom": 9.8, "centre_eV": -2.97, "lower_mark_eV": -4.5, "upper_mark_eV": -2.0}, "Au 5d": {"electrons_per_atom": 9.8, "centre_eV": -5.18, "lower_mark_eV": -7.0, "upper_mark_eV": -3.0}, "Zn 3d": {"electrons_per_atom": 10.0, "centre_eV": -7.82, "lower_mark_eV": -8.2, "upper_mark_eV": -6.8}}, "states_at_the_fermi_level_per_eV_per_atom": 0.28, "mean_states_per_eV_per_atom_in_ranges_from_the_fermi_level": {"−1.5 to 0 eV": 0.31, "−0.3 to 0 eV": 0.28, "0 to 0.3 eV": 0.27, "0 to 1.5 eV": 0.25}, "shares_at_the_fermi_level_percent": {"Cu 3d": 16, "Au 5d": 8, "Zn 3d": 1, "the rest": 76}, "states_at_the_fermi_level_per_eV_per_atom_of_its_element": {"Cu 3d": 0.09, "Au 5d": 0.083, "Zn 3d": 0.006}}, "ground_state": {"method": "r²SCAN", "program": "our DFT code", "energy_above_hull_meV_per_atom": 29, "magnetic_order": "none"}, "notes_on_the_results": {"notes": ["Within 1.5 eV of the Fermi level the density of states, per eV and atom and averaged over about 0.1 eV, is highest (0.36) at the lower end of that range. Within 1.5 eV of the Fermi level it is lowest (0.22) at the upper end of that range.", "The rest of the states lies in shells that aren't named, such as most elements' outer s, or in no orbital, as between the atoms. At the Fermi level it is so large that the named shells are a poor description. Most metals' empty p shells aren't projected on, so their neighbours' counts and shares take in part of that weight.", "The remaining notes are on the crystal's structure and ground state.", "The crystal lies 29 meV per atom above another structure of this formula, one from Alexandria in space group P4/mmm."]}, "run_times": {"this_property": ["Our DFT code, r²SCAN single point with density of states (4 atoms, 910 k-points, 5,244-point k-mesh for the density of states): 95 s on 4 vCPUs (Intel Xeon)."]}}